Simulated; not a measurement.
{"formula": "Sr2AcBiO6", "space_group": "P2_1/c", "property": "relaxed structure and formation energy", "method": {"name": "r²SCAN", "program": "dft", "known_error": "On oxides and halides in our tests, it missed measured formation enthalpies by 0.07 eV per atom and volumes by 1% on average."}, "notes": ["A learned potential took the relaxation's first steps, and DFT finished it. No distortion of lower symmetry was looked for, except any that an order of spins or orbitals brings, so the crystal may be unstable against one.", "The values with spin–orbit coupling rest on a further run, with no atom moved. All the others leave it out. In our tests on four compounds of Pb, formation energies lay 0.12 eV per atom below measured enthalpies on average without the coupling, and 0.03 below with it.", "The hull is built from a list of measured and predicted phases of these elements, in the same method. Most of those were relaxed by a learned potential and then loosely by DFT, which in a few left the potential's cell as it was.", "Without spin–orbit coupling, which lowers free atoms of Tl, Pb, Bi and Po, the cohesive energy is too high.", "A label such as O1 counts that element's sites, in the structure's order.", "The formation energy is relative to fcc Sr (ferromagnetic in r²SCAN, unlike the real metal; the moments lower that metal by about 8 meV per Sr atom), rhombohedral Bi, fcc Ac and O₂ molecules.", "Our list of phases has no other structure of this formula, so none was compared.", "Actinium has no stable isotope, so this crystal is radioactive.", "The gap in r²SCAN is typically 20 to 30% too narrow, by our tests."], "values": {"formation_energy_eV_per_atom": -2.555, "energy_above_hull_meV_per_atom": 10, "cohesive_energy_eV_per_atom": 5.2, "band_gap_eV": 2.41, "gap_is_direct": false, "least_direct_gap_eV": 2.84, "density_g_per_cm3": 7.14, "volume_Å3_per_atom": 16.44, "magnetic_order": "none", "formation_energy_with_spin_orbit_eV_per_atom": -2.508, "band_gap_with_spin_orbit_eV": 2.34, "least_direct_gap_with_spin_orbit_eV": 2.82, "dimensions_of_bonding": 3, "is_polar": false, "nearest_neighbours_Å": {"Bi–O": 2.1, "Ac–O": 2.43, "Sr–O": 2.51}, "neighbours": {"Sr": "8 O at 2.51 to 3.23 Å [1 more O at 3.69 Å]", "Bi": "6 O (2 at 2.10 and 4 at 2.13 Å) [BiO₆ octahedron]", "Ac": "6 O (2 at 2.43, 2 at 2.48 and 2 at 2.49 Å) [AcO₆ octahedron, angles 84 to 96°]", "O1": "1 Bi at 2.13 Å, 1 Ac at 2.48 Å and 3 Sr (1 at 2.53, 1 at 2.80 and 1 at 3.23 Å)", "O2": "1 Bi at 2.10 Å, 1 Ac at 2.43 Å and 3 Sr (1 at 2.52, 1 at 2.93 and 1 at 3.06 Å)", "O3": "1 Bi at 2.13 Å, 1 Ac at 2.49 Å and 2 Sr at 2.51 and 2.60 Å"}, "shortest_distances_of_other_pairs_Å": {"Sr–Ac": 3.54, "Sr–Bi": 3.59}, "lowest_mixture_of_other_formulas": [{"formula": "Sr6Bi2O11", "space_group": "P1", "share_of_atoms": 0.633, "formation_energy_eV_per_atom": -2.376, "structure_is_by_analogy": true}, {"formula": "Ac3BiO7", "space_group": "Cmcm", "share_of_atoms": 0.367, "formation_energy_eV_per_atom": -2.891, "structure_is_by_analogy": true}], "energy_above_that_mixture_meV_per_atom": 10}, "structure": {"cell": {"a": 6.029, "b": 6.278, "c": 10.549, "beta": 124.57}, "sites": [["Sr", "4e", 0.239, 0.0497, 0.7542], ["Bi", "2a", 0, 0, 0], ["Ac", "2d", 0.5, 0, 0.5], ["O", "4e", 0.1045, 0.2218, 0.4291], ["O", "4e", 0.2315, 0.6814, 0.4475], ["O", "4e", 0.3429, 0.0581, 0.2273]], "relaxed_in": "r²SCAN", "before_relaxation": {"source": "a calculated one from the Alexandria database", "space_group": "P2_1/c", "cell": {"a": 6.094, "b": 6.329, "c": 10.66, "beta": 124.54}, "sites": [["Sr", "4e", 0.2387, 0.0487, 0.7538], ["Bi", "2a", 0, 0, 0], ["Ac", "2d", 0.5, 0, 0.5], ["O", "4e", 0.1085, 0.2192, 0.4302], ["O", "4e", 0.2321, 0.6842, 0.4462], ["O", "4e", 0.3456, 0.0573, 0.2298]]}}, "notes_on_the_results": {"notes": ["Through its 8 O, Sr shares faces with 1 Bi and 1 Ac, edges with 4 Sr, 2 Bi and 2 Ac, and corners with 6 Sr, 1 Bi and 1 Ac. Through its 6 O, Bi shares faces with 2 Sr, edges with 4 Sr, and corners with 2 Sr and 6 Ac. Through its 6 O, Ac shares faces with 2 Sr, edges with 4 Sr, and corners with 2 Sr and 6 Bi.", "The relaxed crystal is itself among the listed phases, one built by analogy with a form of Sr₂LaBiO₆.", "No moments survive from a start with parallel spins.", "The band gap is indirect, from the zone-boundary point k = (0.5, 0, 0) to Γ. The least direct gap lies at a point near k = (0, 0, 0.17). Here k is in the reciprocal axes of the conventional cell."]}, "run_times": {"relaxation_and_ground_state": ["The learned potential PET-MAD, first guess at the structure, which DFT may not use (20 atoms): 8 s on 4 vCPUs (AMD EPYC).", "r²SCAN single point, 2 runs (20 atoms): 14 s (24 k-points) and 61 s (36 k-points, spin-polarised) on 4 vCPUs (Intel Xeon).", "r²SCAN single point (20 atoms, 120 k-points): 16 s on 16 vCPUs (Intel Xeon).", "r²SCAN relaxation (20 atoms, 36 k-points, 7 steps): 29 s on 16 vCPUs (Intel Xeon).", "r²SCAN single point with band energies, 2 runs (20 atoms, 36 k-points): 14 s (bands at 42 k-points) and 22 s (bands at 92 k-points) on 16 vCPUs (Intel Xeon).", "r²SCAN+SOC single point with band energies (20 atoms, 24 k-points, bands at 13 k-points): 2.2 min on 16 vCPUs (Intel Xeon).", "Together these used 62 vCPU-minutes."]}}